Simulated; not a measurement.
{"formula": "AgZn", "space_group": "Pm-3m", "property": "surface energy and work function", "of": {"face": "(1 1 0)", "termination": "AgZn, with AgZn at 2.22 Å beneath it as cut"}, "method": {"name": "r²SCAN on a slab", "program": "dft", "known_error": "In our r²SCAN tests, work functions were 0.2 eV too low on average and up to 0.7 (37 faces of 16 crystals), and five elements' mean surface energies within 21% of measurement; compounds' are untested."}, "notes": ["The surface stress is rough: in our test on one face of a metal, it went from 0.8 to 1.9 N/m with the mesh and the thickness.", "The cut breaks 28.7 Ag–Zn (2.72 Å), 14.3 Ag–Ag (3.14 Å) and 14.3 Zn–Zn (3.14 Å) bonds per nm², for the two new faces together.", "The slab is bare and stoichiometric. A learned potential (PET-OMat) chose its cut and starting positions, from which r²SCAN relaxed it. A reconstruction may have been missed, and no other thickness was tried.", "The remaining notes are on the crystal's structure and ground state.", "A real form can lie above another if it is made at high pressure or temperature. DFT can also misrank two forms, as r²SCAN puts rutile above anatase, and hcp Co above bcc."], "values": {"surface_energy_J_per_m2": 0.99, "work_function_eV": 4.66, "tensile_surface_stress_averaged_over_directions_N_per_m": 2.0, "outer_atoms_move_out_from_slab_middle_A": {"Ag": 0.02, "Zn": 0.03}}, "structure": {"cell": {"a": 3.141}, "sites": [["Ag", "1a", 0, 0, 0], ["Zn", "1b", 0.5, 0.5, 0.5]], "relaxed_in": "r²SCAN", "starting_structure": "a measured one from the Crystallography Open Database", "slab": {"atoms": 14, "thickness_A": 15.5, "surface_cell": {"a": 3.14, "b": 4.44, "gamma": 90.0}}}, "ground_state": {"method": "r²SCAN", "program": "dft", "energy_above_hull_meV_per_atom": 17, "magnetic_order": "none"}, "notes_on_the_results": {"notes": ["The remaining notes are on the crystal's structure and ground state.", "Another structure of this formula, one from the Materials Project in space group Pm, lies 8 meV per atom below the crystal."]}, "run_times": {"this_property": ["The learned potential PET-OMat, first guess at the structure, which DFT may not use (2 atoms): 11 s on 4 vCPUs (AMD EPYC).", "The learned potential PET-OMat, screening and relaxations of candidate slabs, 3 runs (at most 112 atoms): from 35 s (1 face) to 2.4 min (7 faces) on 16 vCPUs (AMD EPYC), summing to 3.7 min.", "r²SCAN relaxation in a fixed cell, 6 runs (cell with vacuum): from 13 s (10 atoms, 144 k-points, 5 steps) to 59 s (36 atoms, 45 k-points, 7 steps) on 16 vCPUs (AMD EPYC), summing to 2.9 min.", "r²SCAN single point, 5 runs (cell with vacuum): from 14 s (14 atoms, 234 k-points) to 55 s (36 atoms, 104 k-points) on 16 vCPUs (AMD EPYC), summing to 2.7 min.", "r²SCAN single point, 6 runs: from 10 s (2 atoms, 6,804 k-points) to 59 s (4 atoms, 3,744 k-points) on 4 vCPUs (AMD EPYC), summing to 2.8 min.", "Together these used 2.7 vCPU-hours.", "These runs were for 6 cuts of its faces together."]}}